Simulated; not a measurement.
{"formula": "Cr2TiTe4", "space_group": "C2/m", "property": "electric field gradients and quadrupole couplings", "method": {"name": "r²SCAN+rVV10", "program": "dft", "known_error": "In our tests on 74 crystals, none a known magnet or with a U, 83 quadrupole couplings lay typically 10% from the measured ones, but small ones can be far off, and in four salts with nearly degenerate d orbitals Fe's Mössbauer splittings were mostly 1.6 to 3 times too large."}, "notes": ["The gradients are for atoms at rest. Vzz is the tensor's principal value of largest size. A coupling is the size of eQVzz/h, for the isotope's tabulated quadrupole moment Q (Stone, IAEA, INDC(NDS)-0833, 2021). A site's number counts its element's sites in the structure's order.", "Spin–orbit coupling is left out, which can move the gradients at and beside Te. In our tests it moved some heavy elements' by next to nothing, and Bi's in Bi₂Se₃ by over half.", "The gradients are those of the magnetic state, whose order, uneven filling of the orbitals or slight distortion can give a site a gradient or an asymmetry that the structure's symmetry forbids. Where it makes a site's atoms differ, the largest is given. An NQR line leaves out the hyperfine field of that order, which would split it.", "The remaining notes are on the crystal's structure and ground state.", "r²SCAN+rVV10 can give a metal moments that are too large, or that the real one lacks, and can choose the wrong order."], "caution": "Some of these results are doubtful; see the notes after them.", "structure": {"cell": {"a": 14.369, "b": 3.937, "c": 7.02, "beta": 118.48}, "sites": [["Cr", "4i", 0.2594, 0, 0.2761], ["Ti", "2a", 0, 0, 0], ["Te", "4i", 0.1235, 0, 0.45], ["Te", "4i", 0.3667, 0, 0.0315]], "relaxed_in": "r²SCAN+rVV10", "starting_structure": "a calculated one from the Materials Project"}, "values": {"sites": {"Cr": {"Vzz_1e21_V_per_m2": -0.63, "asymmetry": 0.34, "isotope": "53Cr", "quadrupole_coupling_size_MHz": 2.3, "highest_NQR_line_MHz": 1.17}, "Ti": {"Vzz_1e21_V_per_m2": -2.47, "asymmetry": 0.71, "Vzz_axis": "towards a neighbouring Te", "isotope": "49Ti", "quadrupole_coupling_size_MHz": 14.8, "highest_NQR_line_MHz": 3.0}, "Te1": {"Vzz_1e21_V_per_m2": 3.91, "asymmetry": 0.74}, "Te2": {"Vzz_1e21_V_per_m2": -3.42, "asymmetry": 0.79}}}, "ground_state": {"method": "r²SCAN+rVV10", "program": "dft", "energy_above_hull_meV_per_atom": 0, "magnetic_order": "ferromagnetic"}, "notes_on_the_results": {"notes": ["At Cr, Te1 and Te2, a coarser mesh of k-points may change the gradient by up to a quarter, or by 0.04 × 10²¹ V/m² where it is small.", "The remaining notes are on the crystal's structure and ground state.", "An estimate puts this formula's other structure higher. It rests on a stored DFT result in the DFT code's r²SCAN, shifted by a fit to the scale of the DFT code's r²SCAN+rVV10. Only the shift depends on a structure that a learned potential relaxed."]}, "run_times": {"this_property": ["r²SCAN+rVV10 single point with electric field gradients, 2 runs (7 atoms, spin-polarised): 56 s (1,080 k-points) and 1.8 min (2,304 k-points) on 16 vCPUs (AMD EPYC)."]}}